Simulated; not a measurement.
{"formula": "Ac2ONI", "space_group": "I-4m2", "property": "Bader charges", "method": {"name": "r²SCAN+rVV10, with Bader's analysis of the density", "program": "our DFT code", "known_error": "In our tests on over 100 crystals, our DFT code's and VASP's mean charges of an element differed by 0.01 e in the median, and by about 0.3 e at most, in perchlorates, where our DFT code's match a calculation with all the electrons."}, "notes": ["A Bader charge is not an oxidation state: in a salt it's usually smaller, and in an alloy it also counts how the atoms share the space.", "Our own script averages the atoms' charges, and gives any maximum of the density on a bond between two like atoms of a non-metal or metalloid to those atoms.", "The values leave out spin–orbit coupling.", "The remaining notes are on the crystal's structure and ground state.", "The gap in r²SCAN+rVV10 is typically 20 to 30% too narrow, by our tests."], "values": {"mean_charges_e": {"Ac": 2.04, "O": -1.44, "N": -1.84, "I": -0.81}, "mean_basin_volumes_Å3": {"Ac": 25.6, "O": 14.9, "N": 17.9, "I": 47.7}}, "structure": {"cell": {"a": 4.32, "c": 14.121}, "sites": [["Ac", "4e", 0, 0, 0.3325], ["O", "2c", 0, 0.5, 0.25], ["N", "2d", 0, 0.5, 0.75], ["I", "2a", 0, 0, 0]], "relaxed_in": "r²SCAN+rVV10", "starting_structure": "a calculated one from the Alexandria database"}, "ground_state": {"method": "r²SCAN+rVV10", "program": "our DFT code", "energy_above_hull_meV_per_atom": 0, "magnetic_order": "none"}, "run_times": {"this_property": ["Our DFT code, r²SCAN+rVV10 single point with Bader charges (5 atoms, 288 k-points): 18 s on 4 vCPUs (Intel Xeon)."]}}